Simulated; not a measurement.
{"formula": "TiAgB", "space_group": "R-3m", "property": "Bader charges", "method": {"name": "r²SCAN, with Bader's analysis of the density", "program": "our DFT code", "known_error": "In our tests on over 100 crystals, our DFT code's and VASP's mean charges of an element differed by 0.01 e in the median, and by about 0.3 e at most, in perchlorates, where our DFT code's match a calculation with all the electrons."}, "notes": ["A Bader charge is not an oxidation state: in a salt it's usually smaller, and in an alloy it also counts how the atoms share the space.", "Our own script averages the atoms' charges, and gives any maximum of the density on a bond between two like atoms of a non-metal or metalloid to those atoms.", "Electrons between the atoms, as in an electride, count as an atom's unless the density has a maximum there."], "values": {"mean_charges_e": {"Ti": 1.34, "Ag": -0.43, "B": -0.91}, "mean_basin_volumes_Å3": {"Ti": 10.4, "Ag": 20.1, "B": 8.9}}, "structure": {"cell": {"a": 3.005, "c": 30.271}, "sites": [["Ti", "6c", 0, 0, 0.0513], ["Ag", "6c", 0, 0, 0.2059], ["B", "6c", 0, 0, 0.3337]], "relaxed_in": "r²SCAN", "starting_structure": "a calculated one from the Alexandria database"}, "ground_state": {"method": "r²SCAN", "program": "our DFT code", "energy_above_hull_meV_per_atom": 82, "magnetic_order": "none"}, "run_times": {"this_property": ["Our DFT code, r²SCAN single point with Bader charges (6 atoms, 1,024 k-points): 18 s on 4 vCPUs (Intel Xeon)."]}}